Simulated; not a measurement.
{"formula": "SrAl2Sn2", "space_group": "I4/mmm", "property": "Mössbauer parameters", "of": {"nucleus": "119Sn"}, "method": {"name": "r²SCAN", "program": "dft", "known_error": "In our tests its isomer shifts missed 27 measured ones by 0.12 mm/s on average, and its splittings were typically a quarter off, and too large for tin(II)."}, "notes": ["The parameters are for atoms at rest. Velocities are for the γ ray of 23.87 keV. The splitting has the sign of eQVzz, for the excited level's tabulated quadrupole moment Q of −132 mb (Stone, IAEA, INDC(NDS)-0833, 2021).", "The isomer shift is against CaSnO₃ or SnO₂, from the density at the nucleus by a straight line that is fitted to the measured shifts of 27 sites. How well it ranks similar crystals hasn't been tested.", "Spin–orbit coupling is left out, which can move the gradients at and beside Sn. In our tests it moved some heavy elements' by next to nothing, and Bi's in Bi₂Se₃ by over half."], "caution": "The crystal's structure or ground state is in some doubt; see the notes after the results.", "structure": {"cell": {"a": 5.031, "c": 10.449}, "sites": [["Sr", "2a", 0, 0, 0], ["Al", "4e", 0, 0, 0.3765], ["Sn", "4d", 0, 0.5, 0.25]], "relaxed_in": "r²SCAN", "starting_structure": "a calculated one from the Alexandria database"}, "values": {"sites": {"Sn": {"isomer_shift_mm_per_s": 2.26, "quadrupole_splitting_mm_per_s": 1.22, "Vzz_1e21_V_per_m2": -14.7, "asymmetry": 0, "Vzz_axis": "along c"}}}, "ground_state": {"method": "r²SCAN", "program": "dft", "energy_above_hull_meV_per_atom": 93, "magnetic_order": "none"}, "notes_on_the_results": {"notes": ["By Löwdin's projections, Sn's valence shell holds 1.37 s and 2.69 p electrons, of which the p orbital along the axis of Vzz holds 1.05 electrons, and the two across it 0.82 each on average. These counts move charge from anions to cations, so they compare only between sites with like neighbours, and to about 0.03 electron. In our tests such counts followed large changes of a gradient, but not always those of about 10%. In a few test crystals an s electron was worth about +3.6 mm/s of shift, and a p electron −0.4.", "The remaining notes are on the crystal's structure and ground state.", "Another structure of this formula, one built by analogy with a form of SrAl₂Ge₂, in space group P-3m1, lies 47 meV per atom below the crystal."]}, "run_times": {"this_property": ["r²SCAN single point with electric field gradients, 2 runs (5 atoms): 12 s (1,600 k-points) and 29 s (3,200 k-points) on 4 vCPUs (Intel Xeon).", "r²SCAN single point (5 atoms, 800 k-points): 8 s on 4 vCPUs (Intel Xeon).", "Together these used 3.3 vCPU-minutes."]}}